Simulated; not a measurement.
{"formula": "EuHg3", "space_group": "P6_3/mmc", "property": "barrier to an atom's migration", "of": {"atom": "Hg", "mechanism": "vacancy", "path": "the easiest"}, "method": {"name": "r²SCAN in a supercell, on paths from nudged elastic bands in the learned potential PET-OMat", "program": "The DFT code, with UPET 0.3.1 and ASE 3.30 for the paths", "known_error": "For vacancies in eight pure metals in our tests, plain r²SCAN missed measured barriers by 0.12 eV on average."}, "notes": ["The barrier is the least energy, above the lowest form of one isolated vacancy, at which the hops that were found join into an endless path. The energy to make the vacancy, its binding to other defects, and zero-point motion are left out.", "The supercell has 48 atoms and repeats every 11.8 Å, with the crystal's lattice held. The vacancy is neutral, since the crystal is a metal.", "Each energy has its own size correction, for the strain between the defect and its periodic copies, which the potential finds in a cell of 288 atoms.", "The search follows a limited number of forms and hops, and can miss a lower path.", "Fixed settings of the search for hops, unless a run says otherwise: BFGS relaxes the defect's forms to 0.015 eV/Å or for 150 steps, whichever comes first. Each hop is first relaxed halfway along, in up to 5 of the roomiest ways past the atoms in between. Only hops that may bear on a barrier, and a few more, get a band, by one of those ways. Another way gets one only if its middle lies below that band's top, so a lower way can be missed. A band starts with 5 to 9 images between its ends, and has springs of 1 eV/Å² and the improved tangent. FIRE moves it to 0.3 eV/Å or for 25 steps, and then, with its top image climbing and looser limits for the others, to 0.04 eV/Å or for 80 steps. A band that passes a resting place is split there. A top image that hasn't settled is then moved on its own, by BFGS. A hop is given up if its ends relax to other places, if over 0.12 eV/Å is left on its top image, or if an atom jumps over 2.2 Å between images. In a larger cell BFGS relaxes each form and saddle to 0.01 eV/Å or for 110 steps, with a saddle kept from moving along its unstable mode, or along its band if none is found. It counts as lost there if its fastest atom's distance to one of its 4 nearest neighbours changes by over 0.3 Å. Any band still running 120 minutes into the search is stopped, and so is any relaxation at 180 minutes.", "Fixed settings of the denser bands in PET-OMat: up to 12 hops that still have no saddle, and may decide the easiest path or the barrier that was asked for, get such bands from two starts, and keep the lower. Those have 7 to 35 images between their ends, whatever number the run has set, and springs of 5 eV/Å². FIRE moves them whole for up to 250 steps, and only then do their top images climb, by BFGS. They are given up 220 minutes into the search, and in this potential the search's other two limits on time are 180 minutes longer than usual.", "Fixed settings of DFT's correction of a hop: it takes up to 10 quasi-Newton steps, which start from the potential's force constants and move no atom over 0.2 Å. They end once the next is predicted to change the energy by under 0.02 eV, or 0.06 after the last that is allowed, and that change is added. A saddle whose first forces reach 0.15 eV/Å (rms) is also tested by a step off it, if any step is left.", "The values leave out spin–orbit coupling.", "The remaining notes are on the crystal's structure and ground state.", "r²SCAN puts Eu's filled 4f levels too high, which narrows the gap of a compound of divalent Eu or closes it, and its volume can be 5% too small.", "r²SCAN can choose the wrong magnetic order in a metal."], "caution": "Some of these results are doubtful; see the notes after them.", "structure": {"cell": {"a": 6.841, "c": 5.122}, "sites": [["Eu", "2c", "1/3", "2/3", 0.25], ["Hg", "6h", 0.8407, 0.6814, 0.25]], "relaxed_in": "r²SCAN", "starting_structure": "a calculated one from the Materials Project"}, "values": {"barrier_eV": 0.31, "path_crosses_the_crystal": "along c", "hops_calculated_in_DFT": [{"between": "two Hg sites", "length_Å": 3.18, "saddle_above_the_lowest_form_eV": 0.31}, {"between": "two Hg sites", "length_Å": 3.57, "direction": "along a", "saddle_above_the_lowest_form_eV": 0.36}, {"between": "two Hg sites", "length_Å": 3.27, "direction": "along a", "saddle_above_the_lowest_form_eV": 0.4}], "neighbours_of_the_moving_atom": {"at_the_limiting_saddle": "2 Hg at 2.93 Å and 2 Eu at 3.15 Å", "nearest_other_atom_there": "Hg at 3.54 Å", "nearest_Hg_there_had_they_not_moved": "2.77 Å", "nearest_Hg_when_it_is_on_its_lattice_site": "8 at 3.18 to 3.57 Å"}, "size_correction_in_the_barrier_eV": 0.01, "by_the_learned_potential_alone": {"barrier_eV": 0.36, "energies_along_the_limiting_hop_without_size_correction_eV": [0.0, 0.11, 0.27, 0.36, 0.29, 0.12, 0.0], "limiting_hop_bows_by_Å": 0.0}}, "ground_state": {"method": "r²SCAN", "program": "dft", "energy_above_hull_meV_per_atom": 0, "magnetic_order": "antiferromagnetic"}, "notes_on_the_results": {"notes": ["The potential's own figures, the neighbours at the saddle and the size corrections come from structures that the learned potential PET-OMat relaxed and DFT didn't. The potential was trained on PBE.", "For the lowest vacancy, the limiting saddle and 1 of the other saddles, DFT's energy is that of a structure which the potential relaxed and DFT didn't, since DFT's forces on it were already small. Only hops between Hg's own sites were tried, though in an alloy a path through another element's may be lower.", "The supercell's net moment is 0.0 μB with the vacancy at rest, and 0.0 at the saddle. Each was started from one pattern of spins, and other states of the spins or orbitals, which weren't searched, could shift the barrier.", "On the potential's vacancy and saddle, r²SCAN found forces of 0.03 eV/Å (rms), for which the change from relaxing, under 0.02 eV, was only estimated.", "Of 6 candidate hops, the potential has a finished band for 3. Those with no finished band include one of 4.56 Å, whose roughly relaxed middle lies at 1.36 eV.", "Joining hops into one network in all three directions takes 0.36 eV, by a calculation that rests partly on structures which only the potential relaxed.", "To the potential this lattice is squeezed, with a mean pressure of 1.2 GPa, which can shift its own values. PET-OMat takes no spins as input, and learned mostly from parallel ones.", "In the supercell the potential has 0.36 eV for the saddle that limits its own easiest path, and on the same structures, with no atom moved, a second potential, MACE-MPA-0, has 0.35 eV."]}, "run_times": {"this_property": ["The learned potential PET-OMat, relaxations and nudged elastic bands for a vacancy's hops, then single points of the smaller cell in MACE-MPA-0 (47 atoms, at least 3 paths, minima and saddles relaxed again with 287 atoms): 56 s on 16 vCPUs (Intel Xeon).", "The learned potential PET-OMat, finite-difference Hessian to precondition DFT's steps, 4 runs (47 atoms): 22 to 29 s each on 4 vCPUs (Intel Xeon), summing to 1.7 min.", "r²SCAN single point, 5 runs (47 atoms, 4×4×4 k-mesh, spin-polarised): 3.5 to 5.2 min each on 16 vCPUs, summing to 22 min.", "Together these used 6.1 vCPU-hours."]}}